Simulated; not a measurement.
{"formula": "Er2HfS5", "space_group": "Pnma", "property": "point defect", "of": {"defect": "Hf on Er's site"}, "method": {"name": "r²SCAN supercell at one k-point, searched from several starting structures in PBEsol, corrected for its size, and set against HSE06's band edges", "program": "VASP 6.6.1, with our DFT code for the band edges and the permittivity, and pydefect 0.10.1 for the correction"}, "notes": ["Charges from +1 to −1 were calculated, in a supercell of 64 atoms whose images lie 10.5 Å apart. There, at one mean-value k-point, away from Γ, VASP relaxed ten defect structures with PBEsol, and then, with r²SCAN, the best at each charge that the defect held. A relaxation stops, often at its first step in the second functional, once it is predicted to gain under 4 meV more in the first or 8 meV in the second, and that gain is counted. One that runs out of steps may have up to 50 meV left. The size correction (after Kumagai and Oba) uses a static permittivity of 16.8 to 19.1 by axis.", "The remaining notes are on the crystal's structure and ground state.", "Er is calculated as trivalent, with its 4f electrons held in the core, so their moment and levels are left out. Its PAW file is pslibrary's, regenerated with an added f projector that was set by agreement with VASP.", "The gap in r²SCAN is typically 20 to 30% too narrow, by our tests.", "The ground state's values with spin–orbit coupling are our DFT code's without it, plus the changes that VASP finds in r²SCAN, since our DFT code can't add it with our PAW files that hold 4f electrons in the core."], "caution": "Some of these results are doubtful; see the notes after them.", "values": {"host_band_gap_eV": 2.08, "stable_charges": [1, 0], "transition_levels": [{"charges": "+1/0", "above_valence_band_eV": 2.01, "below_conduction_band_eV": 0.07, "kind": "probably a shallow donor"}], "formation_energy_with_fermi_level_at_valence_band_top_eV": {"+1": -0.96, "0": 1.04}, "formation_energy_with_fermi_level_in_mid_gap_eV": 0.08, "growth_for_these_energies": {"favours_the_defect": "most", "chemical_potentials_from_elements_at_0_K_eV": {"Hf": -1.56, "Er": -3.13}, "in_equilibrium_with": ["the phases into which the crystal would decompose, in its place", "solid Er₂S₃ (structure by analogy)", "solid HfS₂ from the Materials Project", "solid ErHf₄S₈ (structure by analogy)"]}, "opposite_growth": {"chemical_potentials_from_elements_at_0_K_eV": {"Hf": -5.27, "Er": -5.91}, "in_equilibrium_with": ["the phases into which the crystal would decompose, in its place", "solid Er₂S₃ (structure by analogy)", "solid HfS₂ from the Materials Project", "solid HfS₃ from the Materials Project"], "adds_to_formation_energy_eV": 0.93}, "unpaired_electrons_outside_4f_shells": {"+1": 0, "0": 1}}, "structure": {"cell": {"a": 11.498, "b": 7.657, "c": 7.207}, "sites": [["Er", "8d", 0.1793, 0.003, 0.0191], ["Hf", "4c", 0.4951, 0.25, 0.0757], ["S", "4c", 0.2078, 0.25, 0.3081], ["S", "4c", 0.3193, 0.25, 0.8299], ["S", "4c", 0.497, 0.25, 0.4485], ["S", "8d", 0.0956, 0.036, 0.6598]], "relaxed_in": "r²SCAN", "starting_structure": "a calculated one from the Materials Project"}, "ground_state": {"method": "r²SCAN", "program": "our DFT code", "energy_above_hull_meV_per_atom": 25, "magnetic_order_without_4f_moments": "none"}, "notes_on_the_results": {"notes": ["Aligned by the mean electrostatic potential, HSE06's valence-band top lies 0.35 eV below r²SCAN's, and its conduction-band bottom 0.12 eV above r²SCAN's, whose gap is 1.60 eV with the supercell's settings. These values leave out spin–orbit coupling, which narrows the ground state's gap by 0.05 eV. The 4f electrons of Er are held in the core, so any band edge, level or trapping that they would bring is left out. Unless it is said below, a deep level stays put while those edges move, so its depth changes by that edge's shift.", "At a charge of 0 the electron has a wide orbital made of the band's own states, so that electron's energy is counted from the conduction-band bottom, and moves with it from r²SCAN to HSE06.", "At a charge of +1, it has 8 S at 2.65 to 2.91 Å, where Er had 8 S at 2.77 to 2.96 Å. At a charge of 0, with one unpaired electron and 32% of the atoms' spin on one Hf, it has 8 S at 2.67 to 2.92 Å, where Er had 8 S at 2.77 to 2.96 Å.", "These energies put the crystal 25 meV per atom above its competing phases of other formulas, which is within the functional's error, so it is taken as level with them, which narrows the chemical potentials' range or fixes them.", "Where Hf has a partly filled d or f shell, its levels are less sure, since r²SCAN misplaces such a shell. At a charge of −1 the extra electrons spread widely from each of the search's usual starting structures that settled in PBEsol, whose conduction band lies too low. So four distorted starting structures were relaxed again at a k-point where that band lies 0.36 eV higher. None gave a settled structure with those electrons localised in the gap. A DX centre isn't ruled out.", "With the Fermi level at the valence-band top, the formation energy is 3.28 eV at a charge of −1. By these runs that charge is never stable, and in a larger cell the defect may not keep it.", "With the Fermi level less than 0.96 eV above the valence-band top its energy is below zero, so it would form until it had pushed the Fermi level back.", "The level (+1/0) is probably shallow, since nearly all of its depth is the correction for the cell's size. Only the nearest neighbours are listed, so longer bonds may be left out."], "on_the_method": {"known_error": "This sort of defect wasn't checked systematically, but donors' levels deeper than 0.1 eV were 0.4 eV from measured ones on average, and anion vacancies' 0.6 eV; formation energies were 0.5 eV off for Schottky and Frenkel pairs, nearly all in halides, and a like calculation of neutral oxygen vacancies was 0.8 eV off."}}, "run_times": {"this_property": ["Our DFT code, r²SCAN single point (32 atoms, 18 k-points): 33 s on 4 vCPUs (Intel Xeon).", "Our DFT code, HSE06 single point (32 atoms, 18 k-points): 3.0 min on 32 vCPUs (Intel Xeon).", "Our DFT code, r²SCAN single point with band energies (32 atoms, 32 k-points, bands at 4 k-points): 16 s on 16 vCPUs (AMD EPYC).", "Our DFT code, r²SCAN DFPT Γ-point phonons, permittivity and Born charges with their ground state (32 atoms, 24 k-points, 144-point k-mesh for the field's response in a reduced basis): 31 min on 16 vCPUs (AMD EPYC).", "pydefect, finite-size charge corrections, 10 runs: 2 to 3 s each on 4 vCPUs (AMD EPYC), summing to 24 s.", "Its runs, timed or not, include those on the perfect crystal, and any on an element, but not those behind its hull of competing phases."]}}